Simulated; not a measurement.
{"formula": "Cs2NaV3F12", "space_group": "R-3", "property": "relaxed structure and formation energy", "method": {"name": "r²SCAN+U (U = 1 eV on V)", "program": "dft", "known_error": "On oxides and halides with a U in our tests, it missed measured formation enthalpies by 0.03 eV per atom and volumes by 1% on average. Its competing phases and elements may have used any of our builds. Put on one zero, their energies agreed within 0.13 meV per atom in nine of ten, but about one magnetic run in fifty ended in another state."}, "notes": ["A learned potential took the relaxation's first steps, and DFT finished it. No distortion of lower symmetry was looked for, except any that an order of spins or orbitals brings, so the crystal may be unstable against one.", "The hull is built from a list of measured and predicted phases of these elements, in the same method. Most of those were relaxed by a learned potential and then loosely by DFT, which in a few left the potential's cell as it was.", "The energies of the metals with a U, and of O₂, F₂ and Cl₂, each have a shift that is fitted to measured formation enthalpies.", "In our tests on fluorides of Cr and Co, the method favoured the metal's higher valence by about 0.2 eV per metal atom, which bears on the energy above the hull.", "A label such as F1 counts that element's sites, in the structure's order.", "The formation energy is relative to bcc Cs, bcc Na, V's fitted energy and F₂'s fitted energy.", "In our tests on five chlorides and bromides, the gap in r²SCAN with a U was up to 1.5 eV too narrow. We have tested no fluoride, whose gap may be several eV too narrow.", "r²SCAN+U can choose the wrong magnetic order, or give one to a crystal that really has none.", "With a U, an order of the d orbitals can distort a crystal far more than it really does."], "caution": "Some of these results are doubtful; see the notes after them.", "values": {"formation_energy_eV_per_atom": -3.221, "energy_above_hull_meV_per_atom": 6, "band_gap_eV": 1.78, "gap_is_direct": false, "least_direct_gap_eV": 1.79, "density_g_per_cm3": 3.77, "volume_Å3_per_atom": 16.37, "magnetic_order": "ferromagnetic", "kind_of_order_is_decided_in_this_method": false, "net_moment_μB_per_formula_unit": 6.0, "dimensions_of_bonding": 3, "is_polar": false, "nearest_neighbours_Å": {"V–F": 1.88, "Na–F": 2.29, "Cs–F": 3.08}, "neighbours": {"Cs": "9 F (3 at 3.08, 3 at 3.35 and 3 at 3.56 Å) [6 more F at 3.74 to 3.77 Å]", "Na": "6 F at 2.29 Å [NaF₆ octahedron, angles 84 to 96°]", "V": "6 F (2 at 1.88, 2 at 1.93 and 2 at 2.00 Å) [VF₆ octahedron, angles 85 to 95°]", "F1": "1 V at 1.88 Å, 1 Na at 2.29 Å and 1 Cs at 3.08 Å", "F2": "2 V at 1.93 and 2.00 Å (143° apart) and 2 Cs at 3.35 and 3.56 Å"}, "shortest_distances_of_other_pairs_Å": {"V–V": 3.73, "Na–V": 3.74}, "lowest_mixture_of_other_formulas": [{"formula": "CsVF4", "space_group": "Pmmn", "share_of_atoms": 0.667, "formation_energy_eV_per_atom": -3.224, "structure_is_from": "the Materials Project"}, {"formula": "NaVF4", "space_group": "P2_1/c", "share_of_atoms": 0.333, "formation_energy_eV_per_atom": -3.175}], "energy_above_that_mixture_meV_per_atom": -13}, "structure": {"cell": {"a": 7.465, "c": 18.321}, "sites": [["Cs", "6c", 0, 0, 0.3781], ["Na", "3a", 0, 0, 0], ["V", "9d", 0.5, 0, 0.5], ["F", "18f", 0.03, 0.5128, 0.6023], ["F", "18f", 0.0746, 0.5421, 0.8422]], "relaxed_in": "r²SCAN+U (U = 1 eV on V)", "before_relaxation": {"source": "a calculated one from the Alexandria database", "space_group": "R-3m", "cell": {"a": 7.621, "c": 18.645}, "sites": [["Cs", "6c", 0, 0, 0.3759], ["Na", "3a", 0, 0, 0], ["V", "9d", 0.5, 0, 0.5], ["F", "18h", 0.1291, 0.8709, 0.174], ["F", "18h", 0.1537, 0.8463, 0.936]]}}, "notes_on_the_results": {"notes": ["The crystal's structure is within 0.1 Å of space group R-3m.", "The crystal's relaxation began in space group R-3m with 18 atoms in the primitive cell, and didn't keep that symmetry.", "Through its 6 F, Na shares corners with 6 V. Through its 6 F, V shares corners with 2 Na and 4 V (V–F–V 143°). That count leaves out Cs.", "The crystal lies 6 meV per atom above another structure of this formula, one from OQMD in space group P-1. That structure has a formation energy of −3.227 eV per atom and 15.9 Å³ per atom, and is listed with 36 atoms in its primitive cell. On its own mesh of k-points, that structure's gap is 1.8 eV in r²SCAN+U (a full calculation may find another magnetic order, and a gap that differs by about 1 eV).", "The magnetic order is undecided, since the lowest states are too close to rank with confidence.", "Occupations of the d shells' natural orbitals, out of 1 for each spin, with U = 1 eV on V: V, majority 0.99 × 2, 0.24, 0.17, 0.14 and minority 0.20, 0.15, 0.10, 0.08, 0.06.", "The electrons with a U may settle in several states, and this is the lowest that a search found in this cell. The orbitals with a U have less symmetry than the starting structure, and the atoms were free to follow.", "The band gap is indirect, from Γ to the zone-boundary point k = (0, 0, 1.5). Both edges of the gap belong to the majority spin. The least direct gap within one spin lies at Γ. Here k is in the reciprocal axes of the conventional cell."]}, "run_times": {"relaxation_and_ground_state": ["The learned potential PET-OMat, first guess at the structure, which DFT may not use (18 atoms): 14 s on 4 vCPUs (AMD EPYC).", "r²SCAN+U single point, 11 runs (18 atoms): from 8 s (3×3×3 k-mesh, light settings) to 24 s (3×3×3 k-mesh, spin-polarised) on 4 vCPUs (Intel Xeon), summing to 2.7 min.", "r²SCAN+U single point, 6 runs (spin-polarised, light settings): from 14 s (36 atoms, 25 k-points) to 53 s (36 atoms, 32 k-points) on 16 vCPUs (Intel Xeon), summing to 3.8 min.", "r²SCAN+U search for the lowest filling of the orbitals, 3 runs (18 atoms, 2×2×2 k-mesh, spin-polarised, light settings): 17 s to 6.1 min each on 4 vCPUs (Intel Xeon), summing to 8.0 min.", "r²SCAN+U relaxation, 7 runs (spin-polarised): from 6 s (18 atoms, 3×3×3 k-mesh, 2 steps) to 18 min (72 atoms, 64 k-points, 9 steps) on 16 vCPUs, summing to 21 min.", "r²SCAN+U single point with band energies, 2 runs (18 atoms, 256 k-points, spin-polarised): 22 s (bands at 40 k-points) and 33 s (bands at 6 k-points) on 16 vCPUs (Intel Xeon).", "Together these used 7.5 vCPU-hours."]}}